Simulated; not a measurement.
{"formula": "Mg5CuGa4", "space_group": "P4/mmm", "property": "Bader charges", "method": {"name": "r²SCAN, with Bader's analysis of the density", "program": "our DFT code", "known_error": "In our tests on over 100 crystals, our DFT code's and VASP's mean charges of an element differed by 0.01 e in the median, and by about 0.3 e at most, in perchlorates, where our DFT code's match a calculation with all the electrons."}, "notes": ["A Bader charge is not an oxidation state: in a salt it's usually smaller, and in an alloy it also counts how the atoms share the space.", "Our own script averages the atoms' charges, and gives any maximum of the density on a bond between two like atoms of a non-metal or metalloid to those atoms.", "Electrons between the atoms, as in an electride, count as an atom's unless the density has a maximum there."], "caution": "The crystal's structure or ground state is in some doubt; see the notes after the results.", "structure": {"cell": {"a": 3.134, "c": 18.204}, "sites": [["Mg", "1a", 0, 0, 0], ["Mg", "2g", 0, 0, 0.2099], ["Mg", "2g", 0, 0, 0.4149], ["Cu", "1d", 0.5, 0.5, 0.5], ["Ga", "2h", 0.5, 0.5, 0.105], ["Ga", "2h", 0.5, 0.5, 0.3129]], "relaxed_in": "r²SCAN", "starting_structure": "a calculated one from the Alexandria database"}, "values": {"mean_charges_e": {"Mg": 1.54, "Cu": -1.71, "Ga": -1.5}, "mean_basin_volumes_Å3": {"Mg": 6.4, "Cu": 25.9, "Ga": 30.2}}, "ground_state": {"method": "r²SCAN", "program": "our DFT code", "energy_above_hull_meV_per_atom": 75, "magnetic_order": "none"}, "notes_on_the_results": {"notes": ["The remaining notes are on the crystal's structure and ground state.", "The crystal's relaxation moved far from the starting structure."]}, "run_times": {"this_property": ["Our DFT code, r²SCAN single point with Bader charges (10 atoms, 512 k-points): 35 s on 4 vCPUs (Intel Xeon)."]}}